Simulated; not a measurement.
{"formula": "Mg5ZrAu6", "space_group": "Immm", "property": "orbital make-up of the electronic states", "method": {"name": "r²SCAN, with Löwdin's projections of the states", "program": "our DFT code", "known_error": "In our tests on 61 crystals, our DFT code and VASP agreed within 0.05 eV on a centre and 1 point on a share nine times in ten, but another choice of orbitals often changes a share by 10 to 60% of itself, and typically moves a centre by 0.1 eV, or by 0.3 for an early metal's d and 0.7 for a metal's p."}, "notes": ["Our DFT code projects the states on free atoms' orbitals, made orthogonal by Löwdin's method, and our own script averages over energy, so counts and shares are approximate.", "A shell's centre is the mean energy of the middle 80% of its filled states, over all its element's atoms, and its marks are the means around their 10% and 90% points. Its count includes its share of the bonds, so a formally empty shell has one too.", "Energies are from the Fermi level, and states are counted down to −12 eV, or −17 for Zr 4d. A shell may have gaps between its marks, so its centre is a mean and needn't be a level. Weight in a distant band can pull a mark far out, and the centre too.", "Densities of states are of both spins, and are converged to about 5%, except beside narrow peaks and in dips. Those at the Fermi level are averaged over about 0.1 eV, so beside a steep edge they take in its tail.", "These states are calculated without spin–orbit coupling, which would split Au 5d."], "caution": "Some of these results are doubtful; see the notes after them.", "structure": {"cell": {"a": 4.676, "b": 6.61, "c": 14.038}, "sites": [["Mg", "2a", 0, 0, 0], ["Mg", "4i", 0, 0, 0.3315], ["Mg", "4j", 0.5, 0, 0.1674], ["Zr", "2d", 0.5, 0, 0.5], ["Au", "4h", 0, 0.2483, 0.5], ["Au", "8l", 0, 0.2471, 0.1653]], "relaxed_in": "r²SCAN", "starting_structure": "a calculated one from the Alexandria database"}, "values": {"filled_shells": {"Zr 4d": {"electrons_per_atom": 3.4, "centre_eV": -2.79, "lower_mark_eV": -6.2, "upper_mark_eV": -0.3}, "Au 5d": {"electrons_per_atom": 9.8, "centre_eV": -5.11, "lower_mark_eV": -6.1, "upper_mark_eV": -3.9}}, "states_at_the_fermi_level_per_eV_per_atom": 0.38, "mean_states_per_eV_per_atom_in_ranges_from_the_fermi_level": {"−1.5 to 0 eV": 0.35, "−0.3 to 0 eV": 0.36, "0 to 0.3 eV": 0.37, "0 to 1.5 eV": 0.36}, "shares_at_the_fermi_level_percent": {"Zr 4d": 33, "Au 5d": 9, "the rest": 58}, "states_at_the_fermi_level_per_eV_per_atom_of_its_element": {"Zr 4d": 1.49, "Au 5d": 0.07}}, "ground_state": {"method": "r²SCAN", "program": "our DFT code", "energy_above_hull_meV_per_atom": 31, "magnetic_order": "none"}, "notes_on_the_results": {"notes": ["Within 1.5 eV of the Fermi level the density of states, per eV and atom and averaged over about 0.1 eV, is highest (0.44) at +0.40 eV. Within 1.5 eV of the Fermi level it is lowest (0.27) at −1.20 eV.", "The rest of the states lies in shells that aren't named, such as most elements' outer s, or in no orbital, as between the atoms. At the Fermi level it is so large that the named shells are a poor description. Most metals' empty p shells aren't projected on, so their neighbours' counts and shares take in part of that weight.", "The remaining notes are on the crystal's structure and ground state.", "The crystal's relaxation began in space group C2/m with 12 atoms in the primitive cell, and ended within 0.03 Å of the higher symmetry of space group Immm."]}, "run_times": {"this_property": ["Our DFT code, r²SCAN single point with density of states (12 atoms, 288 k-points, 1,815-point k-mesh for the density of states): 81 s on 16 vCPUs (Intel Xeon)."]}}